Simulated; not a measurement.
{"series": "As on Al's site in different crystals", "what_changes": "the host, in order of its band gap", "about": "These values are gathered from the members' own records, and the series may have further members that aren't given here. A pair of members is compared in the methods that have both. The methods disagree on it if two put it in opposite orders, each by more than any stated margin, and it's otherwise too close to tell if one is within that margin. Signs are counted likewise. A percentage is null where the mean size is within the margin. Agreement between methods doesn't show that they're right.", "quantities": [{"quantity": "the donor level, at which it stops being positive, in eV below the conduction-band bottom", "methods_and_checks": ["Each member is one guest atom in a supercell at one k-point, corrected for the cell's size, and usually by a larger cell in r²SCAN, which in narrow gaps has four. With VASP its structures were searched for in PBEsol and relaxed in r²SCAN, with rVV10 where that is named. The hybrids HSE06 and DD-RSH-CAM, in our DFT code, start mainly from those and from each other's, and r²SCAN's levels are set against HSE06's band edges, so the three aren't independent. Spin–orbit coupling is left out. Where an element has several sites, members may be on different ones. A value that isn't settled is left out, and the members' own records have further doubts. On 104 measured levels r²SCAN was 14% of the gap off on average, which passed our mark. It missed on 3d metals on a site and in Ge. On 105 measured levels HSE06 was 13% of the gap off on average, which passed our mark. It missed on 3d metals on a site, on interstitials and in Ge. On 98 measured levels DD-RSH-CAM was 16% of the gap off on average, which passed our mark. It missed on 3d metals on a site, on interstitials, in Ge, on single acceptors, on interstitial hydrogen and on 3d metals. The tests of the method as it's run here weren't blind: the calculation, and our rules for which values count, were refined after results on those cases had been seen, though nothing was fitted to them. In earlier blind tests against measurement, all three passed our mark on hydrogen and missed it on single donors, and r²SCAN passed it on 3d metals and missed it on single acceptors. A level in the gap is never negative, so the tally of signs says nothing here."], "members": [{"member": "GaAlSb2 (P-4m2)", "r²SCAN+rVV10": 0.47, "HSE06": 0.49, "DD-RSH-CAM": 0.56}, {"member": "AlSb (F-43m)", "r²SCAN+rVV10": 1.07, "HSE06": 1.11, "DD-RSH-CAM": 1.11}, {"member": "Ga3AlP4 (P-43m)", "r²SCAN": 0.98, "HSE06": 0.93, "DD-RSH-CAM": 0.92}, {"member": "InAlP2 (P-4m2)", "r²SCAN": 1.23, "HSE06": 1.2, "DD-RSH-CAM": 1.21}, {"member": "AlP (F-43m)", "r²SCAN": 0.86, "HSE06": 0.86, "DD-RSH-CAM": 0.92}, {"member": "GaAl3P4 (P-43m)", "r²SCAN": 0.89, "HSE06": 0.87, "DD-RSH-CAM": 0.89}, {"member": "YAl3N4 (Cm)", "note": "It is (+2/0) in r²SCAN and HSE06. It isn't settled in DD-RSH-CAM.", "r²SCAN": 1.83, "HSE06": 1.79}, {"member": "InAl7N8 (Cm)", "note": "It is (+2/0) in each method.", "r²SCAN": 1.72, "HSE06": 1.71, "DD-RSH-CAM": 1.79}, {"member": "Al7BN8 (Cm)", "note": "It is (+2/0) in each method.", "r²SCAN": 1.92, "HSE06": 1.92, "DD-RSH-CAM": 2.05}, {"member": "LaAlO3 (R-3c)", "note": "It is (+2/0) in each method.", "r²SCAN": 1.58, "HSE06": 1.68, "DD-RSH-CAM": 1.73}, {"member": "GaAl7N8 (Cm)", "note": "It is (+2/0) in each method.", "r²SCAN": 2.09, "HSE06": 2.09, "DD-RSH-CAM": 2.2}, {"member": "ScAl7N8 (Cm)", "note": "It is (+2/0) in each method.", "r²SCAN": 2.37, "HSE06": 2.34, "DD-RSH-CAM": 2.4}, {"member": "AlN (P6_3mc)", "note": "It is (+2/0) in each method.", "r²SCAN": 2.33, "HSE06": 2.34, "DD-RSH-CAM": 2.45}, {"member": "Y3Al5O12 (Ia-3d)", "note": "It is (+2/0) in each method.", "r²SCAN": 2.71, "HSE06": 2.67, "DD-RSH-CAM": 3.01}, {"member": "MgAl2O4 (Fd-3m)", "note": "It is (+2/0) in each method.", "r²SCAN": 3.6, "HSE06": 3.51, "DD-RSH-CAM": 3.83}, {"member": "Al2O3 (R-3c)", "note": "It is (+2/0) in each method.", "r²SCAN": 4.44, "HSE06": 4.42, "DD-RSH-CAM": 4.77}, {"member": "AlF3 (R-3c)", "note": "It is (+2/0) in each method.", "r²SCAN": 6.85, "HSE06": 6.7, "DD-RSH-CAM": 7.96}], "agreement": {"margin": 0.05, "all methods": {"on_each_member's_sign": {"agree": 17, "disagree": 0}, "on_each_pair's_order": {"agree": 129, "disagree": 0, "too_close_to_tell": 5}}, "DD-RSH-CAM against HSE06": {"on_each_member's_sign": {"agree": 16, "disagree": 0}, "on_each_pair's_order": {"agree": 115, "disagree": 0, "too_close_to_tell": 5}, "mean_difference": 0.185, "mean_absolute_difference_as_percent_of_the_mean_size": 8.6, "mean_absolute_difference_in_changes_between_members_as_percent_of_their_mean_size": 15.5}, "r²SCAN against HSE06": {"on_each_member's_sign": {"agree": 15, "disagree": 0}, "on_each_pair's_order": {"agree": 102, "disagree": 0, "too_close_to_tell": 3}, "mean_difference": 0.0247, "mean_absolute_difference_as_percent_of_the_mean_size": 1.7, "mean_absolute_difference_in_changes_between_members_as_percent_of_their_mean_size": 3.5}, "r²SCAN+rVV10 against HSE06": {"on_each_member's_sign": {"agree": 2, "disagree": 0}, "on_each_pair's_order": {"agree": 1, "disagree": 0}, "mean_difference": -0.03, "mean_absolute_difference_as_percent_of_the_mean_size": 3.8, "mean_absolute_difference_in_changes_between_members_as_percent_of_their_mean_size": 3.2}}}, {"quantity": "the acceptor level, at which it turns negative, in eV above the valence-band top", "methods_and_checks": ["Each member is one guest atom in a supercell at one k-point, corrected for the cell's size, and usually by a larger cell in r²SCAN, which in narrow gaps has four. With VASP its structures were searched for in PBEsol and relaxed in r²SCAN, with rVV10 where that is named. The hybrids HSE06 and DD-RSH-CAM, in our DFT code, start mainly from those and from each other's, and r²SCAN's levels are set against HSE06's band edges, so the three aren't independent. Spin–orbit coupling is left out. Where an element has several sites, members may be on different ones. A value that isn't settled is left out, and the members' own records have further doubts. On 104 measured levels r²SCAN was 14% of the gap off on average, which passed our mark. It missed on 3d metals on a site and in Ge. On 105 measured levels HSE06 was 13% of the gap off on average, which passed our mark. It missed on 3d metals on a site, on interstitials and in Ge. On 98 measured levels DD-RSH-CAM was 16% of the gap off on average, which passed our mark. It missed on 3d metals on a site, on interstitials, in Ge, on single acceptors, on interstitial hydrogen and on 3d metals. The tests of the method as it's run here weren't blind: the calculation, and our rules for which values count, were refined after results on those cases had been seen, though nothing was fitted to them. In earlier blind tests against measurement, all three passed our mark on hydrogen and missed it on single donors, and r²SCAN passed it on 3d metals and missed it on single acceptors. A level in the gap is never negative, so the tally of signs says nothing here."], "members": [{"member": "GaAlSb2 (P-4m2)", "note": "None was found in each method."}, {"member": "AlSb (F-43m)", "note": "It is (0/−2) in DD-RSH-CAM. None was found in r²SCAN+rVV10 and HSE06.", "DD-RSH-CAM": 1.78}, {"member": "Ga3AlP4 (P-43m)", "r²SCAN": 2.27, "HSE06": 2.26, "DD-RSH-CAM": 2.29}, {"member": "InAlP2 (P-4m2)", "r²SCAN": 2.06, "HSE06": 2.09, "DD-RSH-CAM": 2.12}, {"member": "AlP (F-43m)", "note": "None was found in each method."}, {"member": "GaAl3P4 (P-43m)", "note": "None was found in each method."}, {"member": "YAl3N4 (Cm)", "note": "It is (0/−2) in r²SCAN and HSE06. It isn't settled in DD-RSH-CAM.", "r²SCAN": 2.91, "HSE06": 2.92}, {"member": "InAl7N8 (Cm)", "r²SCAN": 4.15, "HSE06": 4.19, "DD-RSH-CAM": 4.72}, {"member": "Al7BN8 (Cm)", "note": "It is (0/−2) in each method.", "r²SCAN": 4.3, "HSE06": 4.22, "DD-RSH-CAM": 4.8}, {"member": "LaAlO3 (R-3c)", "note": "None is counted, though there may be one, in each method."}, {"member": "GaAl7N8 (Cm)", "note": "It is (0/−2) in HSE06 and DD-RSH-CAM.", "r²SCAN": 4.54, "HSE06": 4.5, "DD-RSH-CAM": 5.09}, {"member": "ScAl7N8 (Cm)", "note": "It is (0/−2) in each method.", "r²SCAN": 4.26, "HSE06": 4.23, "DD-RSH-CAM": 4.78}, {"member": "AlN (P6_3mc)", "note": "It is (0/−2) in HSE06 and DD-RSH-CAM.", "r²SCAN": 4.62, "HSE06": 4.55, "DD-RSH-CAM": 5.18}, {"member": "Y3Al5O12 (Ia-3d)", "note": "None is counted, though there may be one, in each method."}, {"member": "MgAl2O4 (Fd-3m)", "note": "It is (0/−2) in each method.", "r²SCAN": 6.12, "HSE06": 6.03, "DD-RSH-CAM": 7.36}, {"member": "Al2O3 (R-3c)", "r²SCAN": 6.16, "HSE06": 6.06, "DD-RSH-CAM": 7.19}, {"member": "AlF3 (R-3c)", "r²SCAN": 8.75, "HSE06": 8.7, "DD-RSH-CAM": 11.92}], "agreement": {"margin": 0.05, "all methods": {"on_each_member's_sign": {"agree": 11, "disagree": 0}, "on_each_pair's_order": {"agree": 50, "disagree": 0, "too_close_to_tell": 5}}, "r²SCAN against DD-RSH-CAM": {"on_each_member's_sign": {"agree": 10, "disagree": 0}, "on_each_pair's_order": {"agree": 43, "disagree": 0, "too_close_to_tell": 2}, "mean_difference": -0.822, "mean_absolute_difference_as_percent_of_the_mean_size": 14.8, "mean_absolute_difference_in_changes_between_members_as_percent_of_their_mean_size": 28.7}, "HSE06 against DD-RSH-CAM": {"on_each_member's_sign": {"agree": 10, "disagree": 0}, "on_each_pair's_order": {"agree": 40, "disagree": 0, "too_close_to_tell": 5}, "mean_difference": -0.862, "mean_absolute_difference_as_percent_of_the_mean_size": 15.5, "mean_absolute_difference_in_changes_between_members_as_percent_of_their_mean_size": 29.9}}}, {"quantity": "formation energy from the elements at 0 K, with the Fermi level in mid-gap, in eV", "methods_and_checks": ["The guest comes from its element at 0 K, and any atom that it replaces returns to its own, so no compound limits their chemical potentials. The Fermi level is in the middle of HSE06's gap, and each method has its own lowest charge there. The elements have r²SCAN's structures and magnetic orders in each method, but for weak moments and moves worth under 0.05 eV, and any change that r²SCAN found in a larger supercell is added in each. Unless it's noted otherwise, the r²SCAN and rev-vdW-DF2 values are VASP's, shifted by our DFT code's difference from it on single points in r²SCAN. The HSE06 value comes from the same code and supercells as its levels, with no dispersion forces. The rev-vdW-DF2 value comes from single points in VASP on r²SCAN's structures and spins, at each charge within 0.5 eV of the lowest in r²SCAN. HSE06's and rev-vdW-DF2's formation energies haven't been checked against measurements."], "members": [{"member": "GaAlSb2 (P-4m2)", "note": "The charge in mid-gap is +1 in r²SCAN+rVV10, +1 in HSE06, 0 in rev-vdW-DF2.", "r²SCAN+rVV10": 1.76, "HSE06": 1.93, "rev-vdW-DF2": 1.62}, {"member": "AlSb (F-43m)", "r²SCAN+rVV10": 1.76, "HSE06": 1.89, "rev-vdW-DF2": 1.53}, {"member": "Ga3AlP4 (P-43m)", "r²SCAN": 3.26, "HSE06": 3.31, "rev-vdW-DF2": 3.02}, {"member": "InAlP2 (P-4m2)", "r²SCAN": 3.15, "HSE06": 3.21, "rev-vdW-DF2": 2.76}, {"member": "AlP (F-43m)", "r²SCAN": 2.85, "HSE06": 2.9, "rev-vdW-DF2": 2.62}, {"member": "GaAl3P4 (P-43m)", "r²SCAN": 3.0, "HSE06": 3.06, "rev-vdW-DF2": 2.76}, {"member": "YAl3N4 (Cm)", "note": "The charge in mid-gap is +2 in r²SCAN, +2 in HSE06, 0 in rev-vdW-DF2.", "r²SCAN": 4.18, "HSE06": 4.01, "rev-vdW-DF2": 4.06}, {"member": "InAl7N8 (Cm)", "r²SCAN": 5.04, "HSE06": 4.94, "rev-vdW-DF2": 5.02}, {"member": "Al7BN8 (Cm)", "r²SCAN": 4.69, "HSE06": 4.57, "rev-vdW-DF2": 4.85}, {"member": "LaAlO3 (R-3c)", "r²SCAN": 6.03, "HSE06": 5.95, "rev-vdW-DF2": 6.11}, {"member": "GaAl7N8 (Cm)", "r²SCAN": 5.57, "HSE06": 5.44, "rev-vdW-DF2": 5.55}, {"member": "ScAl7N8 (Cm)", "r²SCAN": 5.31, "HSE06": 5.14, "rev-vdW-DF2": 5.31}, {"member": "AlN (P6_3mc)", "r²SCAN": 5.76, "HSE06": 5.63, "rev-vdW-DF2": 5.74}, {"member": "Y3Al5O12 (Ia-3d)", "r²SCAN": 6.39, "HSE06": 6.18, "rev-vdW-DF2": 6.32}, {"member": "MgAl2O4 (Fd-3m)", "note": "The charge in mid-gap is 0 in r²SCAN, +2 in HSE06, 0 in rev-vdW-DF2.", "r²SCAN": 7.52, "HSE06": 7.25, "rev-vdW-DF2": 6.79}, {"member": "Al2O3 (R-3c)", "r²SCAN": 8.11, "HSE06": 7.97, "rev-vdW-DF2": 7.41}, {"member": "AlF3 (R-3c)", "r²SCAN": 8.42, "HSE06": 8.24, "rev-vdW-DF2": 7.34}], "agreement": {"margin": 0.1, "all methods": {"on_each_member's_sign": {"agree": 17, "disagree": 0}, "on_each_pair's_order": {"agree": 132, "disagree": 0, "too_close_to_tell": 4}}, "rev-vdW-DF2 against HSE06": {"on_each_member's_sign": {"agree": 17, "disagree": 0}, "on_each_pair's_order": {"agree": 132, "disagree": 0, "too_close_to_tell": 4}, "mean_difference": -0.165, "mean_absolute_difference_as_percent_of_the_mean_size": 6.1, "mean_absolute_difference_in_changes_between_members_as_percent_of_their_mean_size": 16.3}, "r²SCAN against HSE06": {"on_each_member's_sign": {"agree": 15, "disagree": 0}, "on_each_pair's_order": {"agree": 104, "disagree": 0, "too_close_to_tell": 1}, "mean_difference": 0.0987, "mean_absolute_difference_as_percent_of_the_mean_size": 2.5, "mean_absolute_difference_in_changes_between_members_as_percent_of_their_mean_size": 5.9}, "r²SCAN+rVV10 against HSE06": {"on_each_member's_sign": {"agree": 2, "disagree": 0}, "on_each_pair's_order": {"agree": 0, "disagree": 0, "too_close_to_tell": 1}, "mean_difference": -0.15, "mean_absolute_difference_as_percent_of_the_mean_size": 7.9, "mean_absolute_difference_in_changes_between_members_as_percent_of_their_mean_size": null}}}]}